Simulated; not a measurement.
{"formula": "LuNiC2", "space_group": "Amm2", "property": "relaxed structure and ground state", "method": {"name": "RPBE", "program": "dft", "in_general": "The crystal is relaxed with density functional theory in a plane-wave PAW code, using RPBE, a GGA functional, with spin. DFT starts from a learned potential's guess (PET-MAD or PET-OMat) where that lies near the starting structure, and from the starting structure too where the guess goes far. A few collinear magnetic orders are tried wherever a moment survives, and the relaxation keeps the starting symmetry unless such an order lowers it. All this is at 0 K, for perfectly ordered crystals, without zero-point energy, spin–orbit coupling, a Hubbard U or long-range dispersion forces."}, "values": {"volume_Å3_per_atom": 11.93, "density_g_per_cm3": 8.96, "formation_energy_eV_per_atom": -0.259, "band_gap_eV": 0.0, "magnetic_order": "none"}, "structure": {"cell": {"a": 3.519, "b": 4.52, "c": 6.002}, "sites": [["Lu", "2a", 0, 0, 0], ["Ni", "2b", 0.5, 0, 0.3887], ["C", "4e", 0.5, 0.1527, 0.7001]], "relaxed_in": "RPBE", "starting_structure": "a calculated one from the Materials Project", "before_relaxation": {"space_group": "Amm2", "cell": {"a": 3.448, "b": 4.457, "c": 5.914}, "sites": [["Lu", "2a", 0, 0, 0], ["Ni", "2b", 0.5, 0, 0.3907], ["C", "4e", 0.5, 0.1541, 0.7007]]}}, "notes_on_the_results": {"notes": ["Relaxed LuNiC₂: space group Amm2, 4 atoms in the primitive cell, 11.93 Å³ per atom, 8.96 g/cm³", "Neighbours: Lu has 8 C (4 at 2.61 and 4 at 2.65 Å) and 6 Ni (2 at 2.92 and 4 at 2.94 Å). Ni has 4 C (2 at 1.94 and 2 at 1.99 Å) and 6 Lu (2 at 2.92 and 4 at 2.94 Å). C has 1 C at 1.38 Å, 2 Ni at 1.94 and 1.99 Å and 4 Lu (2 at 2.61 and 2 at 2.65 Å). The shortest Lu–Lu distance is 3.52 Å and Ni–Ni 3.52 Å.", "Formation energy: −0.259 eV per atom, from hcp Lu (space group P6_3/mmc), ferromagnetic fcc Ni (space group Fm-3m) and graphite (space group P6_3/mmc).", "Magnetism: no moments. No lower state came from starting with parallel spins.", "Band gap (RPBE): none, so it is a metal. The density of states at the Fermi level, averaged over about 0.1 eV, is 0.26 per eV per atom."]}, "run_times": {"this_calculation": ["RPBE single point, 4 runs (4 atoms): from 6 s (192 k-points, spin-polarised) to 13 s (640 k-points, spin-polarised, light settings) on 4 vCPUs (Intel Xeon), summing to 37 s.", "RPBE relaxation (4 atoms, 900 k-points, 6 steps): 33 s on 4 vCPUs (Intel Xeon).", "RPBE relaxation (4 atoms, 4,500 k-points, 5 steps): 13 s on 16 vCPUs (AMD EPYC).", "RPBE single point with band energies (4 atoms, 972 k-points, bands at 674 k-points): 13 s on 4 vCPUs (AMD EPYC).", "Together these used 9.0 vCPU-minutes."]}}